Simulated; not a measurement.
{"series": "Guests put into the same voids of amorphous Ru₅₀Ta₅₀, in which only the guest changes", "guest": "Ru", "host": "amorphous Ru₅₀Ta₅₀", "what": "One extra Ru atom, put in turn into each cell's roomiest void and the roomiest that lies 4.5 Å or more from that, and the lowest way that was found out of the place in which it comes to rest. That can be the site of a host atom, which it has pushed away. These are single hops, often uphill or with neighbours moving too, and not a path across the film.", "method": "Plane-wave PAW DFT in our DFT code, in neutral cells at the host's own lattice, with a Gaussian smearing of 0.1 eV and no vibrational terms. r²SCAN relaxed the atoms to about 0.025 eV/Å, and ran climbing-image elastic bands to 0.06, at the one k-point (¼, ¼, ¼) and without the program's default test that a top has only one unstable direction. Its energies are single points with a search for lower electronic states, on a shifted 2×2×2 mesh, with a smooth cutoff centred on 510 eV, and are extrapolated to no smearing. PBEsol and RPBE have the same structures, scaled to the host's volume in that functional, with no relaxation or search of their own, so a very low barrier can come out negative. They start from r²SCAN's state, or for a foreign guest from V to Ni afresh, with a moment on it.", "search": "The learned potential PET-MAD-S 1.6 let the guest fall, up to six times, to any lower state that it found within 2 Å or behind a barrier under 0.3 eV. It then pulled it in up to 16 directions until it rested in a well 2 Å or more away, and relaxed up to six of those paths. r²SCAN ran up to four of the lowest. From r²SCAN's start, the learned potential PET-MAD then made bands to up to 32 points around the guest, and r²SCAN ran up to three of the lowest. Where r²SCAN met a lower start, both searches proposed again from there, for up to six rounds in all. r²SCAN's lowest band from the last start that moves the guest 1.8 Å or more is given, with any that ends in a well preferred. In 1 of the voids a like guest's result pointed to a much lower path or site, so its path, or its whole structure with this guest in its place, was tried too, with more rounds from any lower start. ", "definitions": "The solution energy is the cell's with the guest, less the host's and that of an atom of the guest's element. Where the host relaxed to a lower state once the guest was taken out, that state is the reference (host_settled_by_eV). The barrier is the path's top over its start, and the top over the element is the sum of those two. Any settling of the glass along the path counts in its top and end. An element's reference is its crystal, relaxed in each functional: hexagonal close-packed Ru. A rate is (kT/h) exp(−barrier/kT), with that prefactor assumed, for a guest that is already at the start. It ignores the hop back, and so is no rate of diffusion. Neighbours lie within 0.45 Å of the sum of the two covalent radii. Charges and volumes are Bader's, and are null where the program warned of unstable basins at or beside the guest, and for Be, whose charges proved erratic. Moments are Hirshfeld's, and in a host that is otherwise no magnet a small one on the cell alone may be an artefact. atoms_near lists those within 3.6 Å of the guest, by their x, y and z from it in Å. band is at the one k-point, and gives each image's distance of the guest from its start in Å, and its energy in eV. Of the other bands, an unfinished one was usually stopped as too high, so its top is no saddle, and one to no well ends under 0.05 eV below its top. band's_warnings are the program's own codes. estimated_change_at_a_relaxed_volume_eV comes from the pressures and the bulk modulus, and isn't included in any value.", "lab_check": "This missed its check. In 16 scored cases in glasses of metals alone, the main method's mean barrier was on average 48% from the measured activation energy of diffusion (Hahn et al., 1987; Dörner and Mehrer, 1991; Sharma et al., 1994; Faupel et al., 2003; Rigoni et al., 2024), and too low in all, where our mark was 20%. So these single hops' barriers and rates shouldn't be taken for those of long-range diffusion. Changes between guests in one glass were off by a mean of 0.18 eV, or 65% of their measured size, and 8 of the 8 over 0.3 eV had the right sign. Ag's mean barrier in CuZr was 32% over a doubtful measurement that we had set aside beforehand. No solution energy was checked.", "known_errors": "Sites differ, so in nitrides and carbides a case's mean solution energy has a standard error of about 0.24 eV (34% of its typical size), and its mean barrier one of 0.23 eV (18%). In other hosts those are 0.16 eV (26%) and 0.18 eV (16%). A missed path leaves a barrier too high, and a missed site leaves a solution energy too high and usually its barrier too low. A settling of the glass that no run exposed counts as binding, and leaves a solution energy too low. The later rounds of the search lowered the first round's top by over 0.1 eV in 161 of 791 voids. In 5% of hops the motion across the top is chiefly the host's, so the barrier of the guest's own step may differ. In 15 cases, a search twice as hard from another seed moved 90 solution energies by a mean of 0.24 eV (31% of their mean size): 22 down and 14 up by over 0.1 eV, and at worst by 2.0. It moved 88 barriers by a mean of 0.29 eV (22% of their mean size): 22 down and 24 up by over 0.1 eV, and at worst by 2.5. It moved those 15 cases' mean barriers by a mean of 0.16 eV (12% of their mean size). Going from the one k-point to the mesh moved 1309 barriers of voids and vacancies by a mean of 0.05 eV (5% of their mean size), and a 3×3×3 mesh then moved 16 voids' barriers by a mean of 0.02 eV (1% of their mean size). VASP's r²SCAN, on the same structures, differed from 23 barriers by a mean of 0.005 eV (0.5% of their mean size). The test of a top's order left 13 voids' barriers unchanged, 12 of them in metallic glasses. Three more, in trial cells of nitrides, gave no comparison, as the repeat found a lower start. No larger cell was tried.", "the_host": {"cells": "3 periodic cells with no surface, chosen from four or five for a low energy and no strong Bragg peak, though so small a cell can be partly ordered or demixed. Learned potentials quenched them from the melt (NEP89, under 1 GPa, at about 9 K/ps; PET-MAD-S 1.6 at about 60 and 70 K/ps). The learned PET-MAD-S 1.6 annealed each briefly and kept whichever of 550 or more local disturbances, swaps of unlike atoms among them, lowered it, and r²SCAN relaxed it to about zero stress. Such a glass can still settle further, and a deposited film can be more porous, less pure or crystalline.", "atoms_in_a_cell": {"Ru": 50, "Ta": 50}, "in_r²SCAN_without_spin": {"density_g_cm3": 14.5, "one_cell's_rough_bulk_modulus_GPa": 250, "states_at_the_Fermi_level_per_eV_and_atom": 0.72, "mean_Bader_charges_e": {"Ru": -1.0, "Ta": 1.0}}}, "over_the_voids": {"solution_energy_eV": {"count": 6, "mean": {"r²SCAN": 0.18, "PBEsol": 0.23, "RPBE": 0.17}, "r²SCAN's_range": [-0.45, 0.7], "r²SCAN's_standard_error": 0.2, "methods'_agreement_beyond_0.05_eV": {"on_each_member's_sign": {"agree": 5, "disagree": 0, "too_close_to_tell": 1}, "on_each_pair's_order": {"agree": 14, "disagree": 1}}}, "barrier_eV": {"count": 6, "mean": {"r²SCAN": 1.27, "PBEsol": 1.26, "RPBE": 1.2}, "r²SCAN's_range": [0.4, 1.99], "r²SCAN's_standard_error": 0.28, "methods'_agreement_beyond_0.05_eV": {"on_each_member's_sign": {"agree": 6, "disagree": 0}, "on_each_pair's_order": {"agree": 14, "disagree": 0, "too_close_to_tell": 1}}}, "top_over_the_element_eV": {"count": 6, "mean": {"r²SCAN": 1.45, "PBEsol": 1.49, "RPBE": 1.37}, "r²SCAN's_range": [1.04, 1.85], "r²SCAN's_standard_error": 0.14, "methods'_agreement_beyond_0.05_eV": {"on_each_member's_sign": {"agree": 6, "disagree": 0}, "on_each_pair's_order": {"agree": 14, "disagree": 0, "too_close_to_tell": 1}}}}, "voids": [{"cell": 1, "barrier_eV": {"PBEsol": 1.45, "RPBE": 1.4}, "end_over_start_eV": {"PBEsol": 0.83, "RPBE": 0.75}, "barrier_in_VASP_on_the_same_structures_eV": {"r²SCAN": 1.52}, "log10_of_the_hop's_rate_per_s": {"100 °C": {"r²SCAN": -7.6, "PBEsol": -6.7, "RPBE": -6.1, "spread": 1.5}, "400 °C": {"r²SCAN": 1.8, "PBEsol": 2.3, "RPBE": 2.6, "spread": 0.8}}, "in_r²SCAN": {"start's_distance_from_the_void_Å": 1.1, "at_the_start": {"neighbours": {"Ru": {"count": 7, "shortest_Å": 2.57, "mean_Å": 2.83}, "Ta": {"count": 5, "shortest_Å": 2.45, "mean_Å": 2.81}}, "charge_e": -0.65, "volume_Å³": 16.4, "moment_μB": 0.0, "atoms_near": "Ta -0.17 1.60 -1.85; Ru -2.19 -1.30 0.39; Ru 1.83 -1.79 0.58; Ta 0.66 2.35 0.96; Ru -1.24 0.97 2.22; Ru -0.69 -1.53 -2.17; Ta -0.32 -1.49 2.30; Ru 1.60 0.32 2.28; Ta 1.69 -0.64 -2.26; Ru 2.76 1.00 -0.57; Ta -0.39 -3.31 -0.10; Ru -2.68 0.29 -1.99"}, "host_atoms_displaced_over_1_Å_at_the_start": {"Ru": 1, "Ta": 1}, "rise_in_the_cell's_pressure_on_insertion_GPa": 2.2, "estimated_change_at_a_relaxed_volume_eV": {"solution_energy": -0.09, "barrier": -0.02}, "at_the_top": {"neighbours": {"Ru": {"count": 6, "shortest_Å": 2.52, "mean_Å": 2.93}, "Ta": {"count": 5, "shortest_Å": 2.48, "mean_Å": 2.86}}, "charge_e": -0.65, "volume_Å³": 17.8, "moment_μB": 0.0, "atoms_near": "Ta 0.87 0.98 -2.11; Ru -1.48 -2.03 0.09; Ta 1.60 1.84 0.73; Ru -0.07 0.46 2.61; Ta -2.68 0.88 0.02; Ta 0.51 -1.96 2.03; Ru -1.83 -0.24 -2.21; Ru 0.21 -2.01 -2.28; Ru 2.51 -0.22 1.90; Ru -1.25 2.57 -1.70; Ru 2.54 -2.34 0.31; Ta -1.03 3.23 1.16"}, "moving_most_across_the_top": "the guest", "at_the_end": {"neighbours": {"Ru": {"count": 5, "shortest_Å": 2.46, "mean_Å": 2.84}, "Ta": {"count": 6, "shortest_Å": 2.45, "mean_Å": 2.75}}, "charge_e": -0.94, "volume_Å³": 17.3, "moment_μB": 0.0}, "jump_Å": 2.14, "neighbours_left_behind": 6, "other_atoms_that_moved_over_1_Å": ["Ru 1.0", "Ta 1.0"], "band": [[0.0, 0.0], [0.0, 0.05], [0.3, 0.59], [1.0, 1.48], [1.5, 1.27], [1.8, 1.11], [2.0, 0.9], [2.1, 0.79], [2.1, 0.72]], "other_bands'_tops_eV": ["1.48", "1.89 (unfinished)", "3.12 (unfinished)", "3.26 (unfinished)"], "moved_with_spin": false, "rise_in_the_cell's_pressure_from_start_to_top_GPa": 0.17}}, {"cell": 1, "took_the_site_of_a_host_atom": "Ru", "solution_energy_eV": {"r²SCAN": -0.22, "PBEsol": -0.17, "RPBE": -0.21}, "barrier_eV": {"r²SCAN": 1.97, "PBEsol": 1.9, "RPBE": 1.85}, "top_over_the_element_eV": {"r²SCAN": 1.75, "PBEsol": 1.74, "RPBE": 1.65}, "end_over_start_eV": {"r²SCAN": 1.46, "PBEsol": 1.44, "RPBE": 1.4}, "log10_of_the_hop's_rate_per_s": {"100 °C": {"r²SCAN": -13.8, "PBEsol": -12.8, "RPBE": -12.1, "spread": 1.7}, "400 °C": {"r²SCAN": -1.6, "PBEsol": -1.1, "RPBE": -0.7, "spread": 0.9}}, "in_r²SCAN": {"start's_distance_from_the_void_Å": 1.9, "at_the_start": {"neighbours": {"Ru": {"count": 7, "shortest_Å": 2.75, "mean_Å": 3.01}, "Ta": {"count": 7, "shortest_Å": 2.52, "mean_Å": 2.92}}, "charge_e": -0.78, "volume_Å³": 18.0, "moment_μB": 0.0}, "host_atoms_displaced_over_1_Å_at_the_start": {"Ru": 2}, "rise_in_the_cell's_pressure_on_insertion_GPa": 2.17, "estimated_change_at_a_relaxed_volume_eV": {"solution_energy": -0.09, "barrier": -0.04}, "at_the_top": {"neighbours": {"Ru": {"count": 5, "shortest_Å": 2.69, "mean_Å": 2.9}, "Ta": {"count": 6, "shortest_Å": 2.59, "mean_Å": 2.66}}, "charge_e": -1.06, "volume_Å³": 17.3, "moment_μB": 0.0, "atoms_near": "Ta -1.84 0.84 1.61; Ta 2.24 0.14 1.29; Ta 1.40 1.54 -1.55; Ta 0.74 -2.52 -0.18; Ru -0.52 -0.77 -2.52; Ru -1.32 -1.98 1.31; Ta -2.45 -0.84 -0.89; Ru 0.04 2.64 0.95; Ta -1.46 2.11 -1.14; Ru 2.44 -0.86 -1.45; Ru -0.04 0.11 3.32"}, "moving_most_across_the_top": "Ru, 2.8 Å from the guest", "at_the_end": {"neighbours": {"Ru": {"count": 3, "shortest_Å": 2.85, "mean_Å": 2.91}, "Ta": {"count": 8, "shortest_Å": 2.46, "mean_Å": 2.84}}, "charge_e": -1.29, "volume_Å³": 19.3, "moment_μB": 0.0}, "jump_Å": 2.05, "neighbours_left_behind": 6, "other_atoms_that_moved_over_1_Å": ["Ta 1.8", "Ru 1.8", "Ru 1.7", "Ta 1.6"], "band": [[0.0, 0.0], [0.0, 0.14], [0.4, 0.71], [0.9, 1.01], [1.1, 1.63], [1.2, 1.85], [1.5, 1.52], [1.7, 1.32], [2.0, 1.35], [2.1, 1.41], [2.0, 1.48]], "band's_warnings": ["neb_end_point"], "other_bands'_tops_eV": ["2.37", "2.99 (unfinished)", "3.35 (unfinished)", "3.83 (unfinished)"], "moved_with_spin": false, "rise_in_the_cell's_pressure_from_start_to_top_GPa": 0.38}}, {"cell": 2, "took_the_site_of_a_host_atom": "Ta", "solution_energy_eV": {"r²SCAN": -0.45, "PBEsol": -0.39, "RPBE": -0.4}, "barrier_eV": {"r²SCAN": 1.99, "PBEsol": 2.0, "RPBE": 1.84}, "top_over_the_element_eV": {"r²SCAN": 1.54, "PBEsol": 1.6, "RPBE": 1.45}, "end_over_start_eV": {"r²SCAN": 1.57, "RPBE": 1.42}, "log10_of_the_hop's_rate_per_s": {"100 °C": {"r²SCAN": -14.0, "PBEsol": -14.1, "RPBE": -12.0, "spread": 2.1}, "400 °C": {"r²SCAN": -1.8, "PBEsol": -1.8, "RPBE": -0.6, "spread": 1.2}}, "in_r²SCAN": {"start's_distance_from_the_void_Å": 1.6, "at_the_start": {"neighbours": {"Ru": {"count": 6, "shortest_Å": 2.69, "mean_Å": 2.93}, "Ta": {"count": 6, "shortest_Å": 2.56, "mean_Å": 2.87}}, "charge_e": -0.73, "volume_Å³": 18.1, "moment_μB": 0.0, "atoms_near": "Ta 0.93 -1.26 -2.02; Ru -1.20 0.60 2.34; Ta -2.64 -0.42 0.42; Ta 2.55 0.92 -0.55; Ru -0.64 0.63 -2.65; Ru 0.86 2.22 1.49; Ta 0.33 2.60 -1.03; Ru 2.38 -1.67 0.46; Ru -2.27 1.89 -0.87; Ta 1.60 0.06 2.74; Ta -0.69 -1.96 2.42; Ru -1.59 -2.01 -2.04"}, "host_atoms_displaced_over_1_Å_at_the_start": {"Ru": 1, "Ta": 2}, "rise_in_the_cell's_pressure_on_insertion_GPa": 2.09, "estimated_change_at_a_relaxed_volume_eV": {"solution_energy": -0.1, "barrier": -0.12}, "at_the_top": {"neighbours": {"Ru": {"count": 4, "shortest_Å": 2.49, "mean_Å": 2.76}, "Ta": {"count": 5, "shortest_Å": 2.43, "mean_Å": 2.85}}, "charge_e": -0.81, "volume_Å³": 18.8, "moment_μB": 0.0, "atoms_near": "Ta -0.26 -2.32 0.66; Ru 1.45 2.00 -0.23; Ta 2.15 -0.26 1.32; Ta -1.36 -0.89 -2.02; Ru -2.54 0.48 -0.23; Ru -0.90 2.71 -0.82; Ru 0.27 1.66 2.48; Ta -2.53 -0.67 1.92; Ta -1.84 2.49 1.53; Ru 2.73 -1.86 -1.16"}, "moving_most_across_the_top": "the guest", "at_the_end": {"neighbours": {"Ru": {"count": 5, "shortest_Å": 2.6, "mean_Å": 2.74}, "Ta": {"count": 7, "shortest_Å": 2.47, "mean_Å": 2.83}}, "charge_e": -0.81, "volume_Å³": 16.1, "moment_μB": 0.0}, "jump_Å": 4.74, "neighbours_left_behind": 9, "other_atoms_that_moved_over_1_Å": ["Ta 1.0"], "band": [[0.0, 0.0], [0.7, 0.7], [1.8, 1.88], [2.6], [2.7, 0.21], [2.7, -0.1], [3.8, 1.43], [4.6, 1.63], [4.8, 1.75], [5.0, 1.67], [4.7, 1.49]], "band's_warnings": ["neb_end_point"], "other_bands'_tops_eV": ["1.88", "1.92", "2.73 (unfinished)", "3.57 (unfinished)", "4.48 (unfinished)"], "moved_with_spin": false, "rise_in_the_cell's_pressure_from_start_to_top_GPa": 1.05}}, {"cell": 2, "took_the_site_of_a_host_atom": "Ta", "solution_energy_eV": {"r²SCAN": 0.7, "PBEsol": 0.65, "RPBE": 0.61}, "barrier_eV": {"r²SCAN": 1.15, "PBEsol": 1.28, "RPBE": 1.15}, "top_over_the_element_eV": {"r²SCAN": 1.85, "PBEsol": 1.93, "RPBE": 1.76}, "end_over_start_eV": {"r²SCAN": 0.92, "PBEsol": 1.02, "RPBE": 0.89}, "log10_of_the_hop's_rate_per_s": {"100 °C": {"r²SCAN": -2.7, "PBEsol": -4.4, "RPBE": -2.6, "spread": 1.8}, "400 °C": {"r²SCAN": 4.5, "PBEsol": 3.6, "RPBE": 4.5, "spread": 0.9}}, "in_r²SCAN": {"start's_distance_from_the_void_Å": 1.2, "at_the_start": {"neighbours": {"Ru": {"count": 5, "shortest_Å": 2.7, "mean_Å": 2.83}, "Ta": {"count": 7, "shortest_Å": 2.53, "mean_Å": 2.81}}, "charge_e": -0.92, "volume_Å³": 17.2, "moment_μB": 0.0, "atoms_near": "Ta -2.07 0.47 -1.38; Ta -0.36 -1.95 1.70; Ta 1.01 2.25 0.89; Ru -0.06 2.18 -1.59; Ta 2.32 0.79 -1.26; Ru 2.14 -0.02 1.77; Ru 0.10 -2.56 -1.10; Ta -0.95 0.66 2.67; Ru -2.38 -1.70 0.05; Ru -1.84 2.25 0.64; Ta 2.23 -2.14 0.32; Ta 0.39 -0.76 -3.02"}, "host_atoms_displaced_over_1_Å_at_the_start": {"Ru": 2, "Ta": 5}, "rise_in_the_cell's_pressure_on_insertion_GPa": 2.57, "estimated_change_at_a_relaxed_volume_eV": {"solution_energy": -0.14, "barrier": -0.06}, "at_the_top": {"neighbours": {"Ru": {"count": 4, "shortest_Å": 2.59, "mean_Å": 2.68}, "Ta": {"count": 6, "shortest_Å": 2.47, "mean_Å": 2.76}}, "charge_e": -0.85, "volume_Å³": 17.2, "moment_μB": 0.0}, "moving_most_across_the_top": "Ta, 2.8 Å from the guest", "at_the_end": {"neighbours": {"Ru": {"count": 6, "shortest_Å": 2.66, "mean_Å": 2.91}, "Ta": {"count": 7, "shortest_Å": 2.53, "mean_Å": 2.9}}, "charge_e": -0.8, "volume_Å³": 17.4, "moment_μB": 0.0}, "jump_Å": 1.97, "neighbours_left_behind": 4, "other_atoms_that_moved_over_1_Å": ["Ta 1.8", "Ru 1.8", "Ta 1.7", "Ru 1.6"], "band": [[0.0, 0.0], [0.1, -0.02], [0.6, 0.15], [0.9, 0.39], [1.0, 0.53], [1.2, 0.7], [1.4], [1.7, 0.84], [1.8, 0.83], [1.8, 0.85], [2.0, 0.83]], "band's_warnings": ["neb_end_point"], "other_bands'_tops_eV": ["1.19 (unfinished)", "1.23 (unfinished)", "2.16 (unfinished)", "2.37 (unfinished)"], "moved_with_spin": false, "rise_in_the_cell's_pressure_from_start_to_top_GPa": 0.47}}, {"cell": 3, "solution_energy_eV": {"r²SCAN": 0.64, "PBEsol": 0.75, "RPBE": 0.62}, "barrier_eV": {"r²SCAN": 0.4, "PBEsol": 0.43, "RPBE": 0.4}, "top_over_the_element_eV": {"r²SCAN": 1.04, "PBEsol": 1.18, "RPBE": 1.02}, "end_over_start_eV": {"r²SCAN": -0.44, "PBEsol": -0.55, "RPBE": -0.44}, "log10_of_the_hop's_rate_per_s": {"100 °C": {"r²SCAN": 7.5, "PBEsol": 7.0, "RPBE": 7.4, "spread": 0.5}, "400 °C": {"r²SCAN": 10.2, "PBEsol": 9.9, "RPBE": 10.1, "spread": 0.3}}, "in_r²SCAN": {"start's_distance_from_the_void_Å": 0.6, "at_the_start": {"neighbours": {"Ru": {"count": 3, "shortest_Å": 2.53, "mean_Å": 2.73}, "Ta": {"count": 7, "shortest_Å": 2.4, "mean_Å": 2.69}}, "charge_e": -1.29, "volume_Å³": 17.6, "moment_μB": 0.0, "atoms_near": "Ta -1.97 -0.19 1.37; Ta 2.08 -0.97 -0.88; Ta 0.25 1.80 1.75; Ru -0.47 -1.04 -2.26; Ta 0.92 -1.20 2.18; Ta 1.00 1.76 -1.88; Ta -2.26 0.59 -1.56; Ru -1.29 2.51 -0.16; Ru -0.21 -2.83 0.07; Ta 2.89 1.31 0.53"}, "host_atoms_displaced_over_1_Å_at_the_start": {}, "rise_in_the_cell's_pressure_on_insertion_GPa": 2.5, "estimated_change_at_a_relaxed_volume_eV": {"solution_energy": -0.12, "barrier": -0.01}, "at_the_top": {"neighbours": {"Ru": {"count": 4, "shortest_Å": 2.62, "mean_Å": 2.98}, "Ta": {"count": 8, "shortest_Å": 2.39, "mean_Å": 2.79}}, "charge_e": -1.26, "volume_Å³": 18.0, "moment_μB": 0.0, "atoms_near": "Ta 1.86 -1.44 -0.42; Ta -1.98 -0.74 1.38; Ta 0.01 1.44 2.12; Ta 0.55 1.77 -1.82; Ru -1.04 -1.64 -1.76; Ru -1.55 2.26 0.19; Ta -2.51 0.34 -1.33; Ta 0.73 -1.51 2.47; Ta 2.74 0.95 0.75; Ru -0.41 -3.14 0.45; Ru 1.13 3.12 0.35; Ta 1.10 -0.69 -3.13"}, "moving_most_across_the_top": "Ta, 2.6 Å from the guest", "at_the_end": {"neighbours": {"Ru": {"count": 4, "shortest_Å": 2.66, "mean_Å": 2.94}, "Ta": {"count": 8, "shortest_Å": 2.5, "mean_Å": 2.85}}, "charge_e": -1.11, "volume_Å³": 18.3, "moment_μB": 0.0}, "jump_Å": 3.26, "neighbours_left_behind": 6, "other_atoms_that_moved_over_1_Å": [], "band": [[0.0, 0.0], [0.1, 0.12], [0.5, 0.39], [0.9, 0.04], [1.2, -0.26], [1.6, -0.07], [2.2, -0.09], [2.6, -0.12], [3.1, -0.18], [3.2, -0.16], [3.3, -0.38]], "other_bands'_tops_eV": ["0.39", "1.82 (unfinished)", "1.87 (unfinished)"], "moved_with_spin": false, "rise_in_the_cell's_pressure_from_start_to_top_GPa": 0.1}}, {"cell": 3, "solution_energy_eV": {"r²SCAN": 0.51, "PBEsol": 0.57, "RPBE": 0.46}, "barrier_eV": {"r²SCAN": 0.58, "PBEsol": 0.52, "RPBE": 0.53}, "top_over_the_element_eV": {"r²SCAN": 1.09, "PBEsol": 1.09, "RPBE": 0.99}, "end_over_start_eV": {"PBEsol": -0.03, "RPBE": 0.05}, "log10_of_the_hop's_rate_per_s": {"100 °C": {"r²SCAN": 5.0, "PBEsol": 5.9, "RPBE": 5.7, "spread": 0.9}, "400 °C": {"r²SCAN": 8.8, "PBEsol": 9.3, "RPBE": 9.2, "spread": 0.5}}, "in_r²SCAN": {"start's_distance_from_the_void_Å": 0.7, "at_the_start": {"neighbours": {"Ru": {"count": 5, "shortest_Å": 2.45, "mean_Å": 2.65}, "Ta": {"count": 6, "shortest_Å": 2.53, "mean_Å": 2.81}}, "charge_e": -0.75, "volume_Å³": 16.0, "moment_μB": 0.0}, "host_atoms_displaced_over_1_Å_at_the_start": {"Ru": 1}, "rise_in_the_cell's_pressure_on_insertion_GPa": 2.36, "estimated_change_at_a_relaxed_volume_eV": {"solution_energy": -0.11, "barrier": 0.0}, "at_the_top": {"neighbours": {"Ru": {"count": 6, "shortest_Å": 2.48, "mean_Å": 2.77}, "Ta": {"count": 7, "shortest_Å": 2.41, "mean_Å": 3.14}}, "charge_e": -0.48, "volume_Å³": 16.6, "moment_μB": 0.0, "atoms_near": "Ta 0.04 2.32 0.65; Ru -2.19 -0.44 -1.07; Ta -0.53 -2.48 -0.01; Ru 2.39 0.23 -0.84; Ru -0.95 0.55 2.47; Ru 1.84 -1.63 1.20; Ru 0.67 1.72 -2.22; Ta -1.79 2.22 -1.51; Ru -2.70 1.68 0.82; Ta -2.85 -1.21 1.18; Ta 1.51 -0.97 -2.86; Ta 2.78 1.40 1.64; Ta 0.87 -0.74 3.41"}, "moving_most_across_the_top": "the guest", "at_the_end": {"neighbours": {"Ru": {"count": 7, "shortest_Å": 2.45, "mean_Å": 2.81}, "Ta": {"count": 5, "shortest_Å": 2.51, "mean_Å": 2.86}}, "charge_e": -0.61, "volume_Å³": 16.2, "moment_μB": 0.0}, "jump_Å": 2.02, "neighbours_left_behind": 5, "other_atoms_that_moved_over_1_Å": ["Ru 1.6", "Ru 1.2", "Ta 1.1"], "band": [[0.0, 0.0], [0.0, 0.11], [0.1, 0.2], [0.3, 0.4], [0.8, 0.46], [1.2, 0.49], [1.6, 0.38], [2.0, -0.1]], "other_bands'_tops_eV": ["0.57", "0.57", "0.93 (unfinished)", "1.06 (unfinished)"], "moved_with_spin": false, "rise_in_the_cell's_pressure_from_start_to_top_GPa": 0.0}}], "run_times": ["a search for paths on the learned potential PET-MAD-S 1.6 (101 atoms): 3,076 s on 16 vCPUs (AMD EPYC).", "r²SCAN relaxations and elastic bands in our DFT code, for a guest in a void, 12 runs (101 atoms): 38 to 108 s each on one H200.", "searches for saddles and their ends with the learned potential PET-MAD, and not DFT, 7 runs (101 atoms): 1,482 to 3,686 s each on 16 vCPUs (AMD EPYC, Intel Xeon).", "searches for lower electronic states, and single points in r²SCAN, PBEsol and RPBE, in our DFT code, 8 runs (100 to 101 atoms): 46 to 169 s each on one H200.", "r²SCAN relaxations and elastic bands in our DFT code, for a guest in a void, 3 runs (101 atoms): 57 to 98 s each on one H100.", "a search for paths on the learned potential PET-MAD-S 1.6 (101 atoms): 1,596 s on 4 vCPUs (AMD EPYC).", "searches for lower electronic states, and single points in r²SCAN, PBEsol and RPBE, in our DFT code (101 atoms): 211 s on one H100.", "r²SCAN relaxation of an element's crystal in our DFT code (2 atoms): 12 s on 8 vCPUs (AMD EPYC).", "PBEsol relaxation of an element's crystal in our DFT code (2 atoms): 9 s on 8 vCPUs (AMD EPYC).", "RPBE relaxation of an element's crystal in our DFT code (2 atoms): 8 s on 8 vCPUs (AMD EPYC)."]}